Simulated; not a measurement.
{"formula": "MoNi2Pd", "space_group": "Pmmm", "property": "Bader charges", "method": {"name": "r²SCAN, with Bader's analysis of the density", "program": "our DFT code", "known_error": "In our tests on over 100 crystals, our DFT code's and VASP's mean charges of an element differed by 0.01 e in the median, and by about 0.3 e at most, in perchlorates, where our DFT code's match a calculation with all the electrons."}, "notes": ["A Bader charge is not an oxidation state: in a salt it's usually smaller, and in an alloy it also counts how the atoms share the space.", "Our own script averages the atoms' charges, and gives any maximum of the density on a bond between two like atoms of a non-metal or metalloid to those atoms.", "Electrons between the atoms, as in an electride, count as an atom's unless the density has a maximum there."], "structure": {"cell": {"a": 2.669, "b": 3.61, "c": 5.307}, "sites": [["Mo", "1a", 0, 0, 0], ["Ni", "2t", 0.5, 0.5, 0.2404], ["Pd", "1c", 0, 0, 0.5]], "relaxed_in": "r²SCAN", "starting_structure": "a calculated one from the Alexandria database"}, "values": {"mean_charges_e": {"Mo": 0.7, "Ni": -0.15, "Pd": -0.4}, "mean_basin_volumes_Å3": {"Mo": 13.3, "Ni": 11.3, "Pd": 15.1}}, "ground_state": {"method": "r²SCAN", "program": "our DFT code", "energy_above_hull_meV_per_atom": 89, "magnetic_order": "none"}, "run_times": {"this_property": ["Our DFT code, r²SCAN single point with Bader charges (4 atoms, 3,978 k-points): 26 s on 4 vCPUs (Intel Xeon)."]}}